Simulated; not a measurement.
{"film": "amorphous Y₂O₃", "guest": "Mg", "method": "Plane-wave PAW DFT in our DFT code, at Γ, in fixed periodic cells with one added atom of the guest. Many starts were proposed by a learned potential, and r²SCAN found every structure here, with a cutoff of 330 eV, coarse grids and a held total spin. Energies are single points at those structures, with a free spin and the program's search for lower electronic states, in r²SCAN, r²SCAN+rVV10 and PBEsol at 570 eV, and in HSE06 and DD-PBE0 at 510 eV. (The cutoffs are smooth, and the program's warnings quote their upper ends, 10% higher.) Another method may prefer another site, spin or path than r²SCAN's. DD-PBE0 is PBE0 with 1/ε∞ of exact exchange, here 0.26. A full shell with a wide gap was tested for a magnetic state only in r²SCAN. There is no spin–orbit coupling, and no thermal or zero-point term. A cell's highest filled and lowest empty Kohn–Sham levels are given where they lie at the guest, shifted for its images, which can put them outside the gap.", "cells": "The film is modelled by 6 periodic cells, with no surface, which were chosen from 12 for a low energy and a wide gap. First the learned potential PET-MAD-S 1.6 quenched them from the melt at a median rate of about 600 K/ps, with springs to keep hot anions from pairing. r²SCAN, in an earlier build of our DFT code, then aged each by keeping whichever of over 100 local disturbances lowered it, and r²SCAN+rVV10 relaxed it to zero stress. This record uses 2 of them.", "check_against_measurements": "We found no measured energy of solution or charge level to check these against. Ten ions' bonds in silica, two silicate glasses and As₂Se₃ were a mean of 3.7% from those in X-ray absorption, and mostly too long, which missed our mark of 3%. The measured ions have compensating charges nearby, which these lack, and six are in a glass of another composition.", "known_errors": "Cells scatter by a median 0.14 eV, and in 10 trials another seed's first search moved the stablest energy by a mean of 0.15 eV (each about 6% of a typical one), and at worst by 0.65 eV. In cells four times as large, 9 energies at charge +1 moved by a mean of 0.02 eV (about 1%), 16 at +2 by 0.10 eV (2%), and 10 at higher charges by 0.25 eV (5%), and at worst by 0.53 eV. About a tenth of charged sites have a potential that is centred away from the guest, and can be further off. VASP's r²SCAN, at the same structures, differed from 21 energies of solution by a mean of 0.04 eV (1.5%). A search twice as hard found a site over 0.1 eV lower for 16 of 81 charges, and ended that much higher for 3. Real films have rarer and deeper sites, and other defects, than a few small cells do, and their density may differ.", "film_alone": {"atoms_in_a_cell": {"O": 63, "Y": 42}, "density_g_per_cm3": 5.17, "r²SCAN_permittivity_at_Γ_as_a_median_of_three_cells": {"static": 17.87, "optical": 3.85}, "gap_at_Γ_eV": {"r²SCAN": 4.31, "r²SCAN+rVV10": 4.23, "PBEsol": 3.71, "HSE06": 5.28, "DD-PBE0": 6.1}}, "definitions": "An energy of solution is that of moving one atom from its own crystal (hcp Mg, relaxed in each semilocal method on a dense mesh), or from the vacuum, to the lowest site found in a cell. Any electrons go to or from the middle of that method's gap. A real contact sets another Fermi level, and each eV higher adds the charge × 1 eV, so a negative energy needn't mean that the metal dissolves. A charge is the whole cell's, and needn't be the guest's oxidation state. Its images are corrected by Kumagai and Oba's scheme. Charges from 0 to +2 were tried. A learned potential relaxed over 100 starts in a cell, in its voids and its bonds, and at each charge r²SCAN relaxed the lowest few and some others. In cell 1 r²SCAN also started from low sites found there for Ir, Pt and In. In cell 2 r²SCAN also started from low sites found there for Rh, Ni, Ru and Co. The guest replaces no atom, so a slow reaction with the film could end lower. A charge has values only if r²SCAN leaves no loose electron, hole or spin in the film in at least half of the cells, though the film's own bonds may take up or give a pair of electrons. A level under 0 or over the gap lies in a band. Two of the film's atoms count as bonded up to 0.33 Å over their covalent radii's sum, unless both are Si, Ge, B or P and they share two or more N, O or C neighbours. A bond is listed as broken or made only if their distance also changes by over 0.5 Å, and a metal's contacts with metals, Si or Ge aren't listed.", "stablest_charge_at_mid-gap": {"r²SCAN": "+2", "r²SCAN+rVV10": "+2", "PBEsol": "+2", "HSE06": "+2", "DD-PBE0": "+2"}, "methods_agree_on": {"the_sign_from_its_crystal": true, "the_sign_from_the_free_atom": true}, "charges_with_no_value": {"0": "In r²SCAN an electron lies in the film, away from the guest, in most or all of the cells.", "+1": "In r²SCAN an electron lies in the film, away from the guest, in most or all of the cells."}, "run_times": ["the guest's starting places, by geometry alone, 2 runs: 11 s each on 4 vCPUs (Intel Xeon).", "relaxations with a learned potential, and not DFT, 12 runs (106 atoms): 6 to 18 s each on one shared H100.", "relaxations at each charge, in r²SCAN at the searches' cutoff, in our DFT code, 2 runs (106 atoms): 744 to 1,314 s each on 8 vCPUs (AMD EPYC, AMD EPYC 9755).", "relaxations at each charge, in r²SCAN at the searches' cutoff, in our DFT code, 4 runs (106 atoms): 256 to 615 s each on 4 vCPUs (AMD EPYC 9755).", "single points in r²SCAN, then r²SCAN+rVV10, then PBEsol, with the search for lower states, in our DFT code, 6 runs (105 to 106 atoms): 119 to 479 s each on 8 vCPUs (AMD EPYC, AMD EPYC 9755, Intel Xeon).", "single points in HSE06, then DD-PBE0, with the search for lower states, in our DFT code, 2 runs (105 atoms): 14 to 20 s each on one H200.", "relaxations of the film with the guest taken out, in r²SCAN at the searches' cutoff, in our DFT code, 3 runs (105 atoms): 269 to 364 s each on 4 vCPUs (AMD EPYC 9755).", "single points in r²SCAN, with the search for lower states, in our DFT code, 3 runs (105 atoms): 155 to 320 s each on 8 vCPUs (AMD EPYC 9755, Intel Xeon).", "single points in HSE06, then DD-PBE0, with the search for lower states, in our DFT code, 4 runs (106 atoms): 15 to 58 s each on one H100.", "the free atom in r²SCAN, in our DFT code (1 atoms): 39 s on 8 vCPUs (AMD EPYC).", "the free atom in r²SCAN+rVV10, in our DFT code (1 atoms): 51 s on 8 vCPUs (AMD EPYC).", "the free atom in PBEsol, in our DFT code (1 atoms): 7 s on 8 vCPUs (AMD EPYC).", "the free atom in HSE06, in our DFT code (1 atoms): 27 s on 8 vCPUs (AMD EPYC).", "the free atom in DD-PBE0, in our DFT code (1 atoms): 40 s on 8 vCPUs (Intel Xeon).", "the guest's own crystal, relaxed in r²SCAN, in our DFT code (2 atoms): 18 s on 8 vCPUs (AMD EPYC).", "the guest's own crystal, relaxed in r²SCAN+rVV10, in our DFT code (2 atoms): 13 s on 8 vCPUs (AMD EPYC).", "the guest's own crystal, relaxed in PBEsol, in our DFT code (2 atoms): 9 s on 8 vCPUs (AMD EPYC)."]}